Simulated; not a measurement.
{"formula": "Sr3CrSn2O9", "space_group": "C2/m", "property": "refractive index and optical absorption", "method": {"name": "r²SCAN+U by independent particles, moved to HSE06's gap, without excitons, local fields, phonons or spin–orbit coupling", "program": "dft", "known_error": "We have no test on magnets, and in our tests on 54 other crystals with direct gaps over 1.2 eV, it missed the refractive index measured below the gap by 3% on average."}, "notes": ["The onsets share the error of HSE06's gap. In our tests on 44 magnetic insulators of 3d metals, HSE06 missed the measured gap, mostly an edge of absorption, by 0.7 eV on average, and was usually too wide.", "The remaining notes are on the crystal's structure and ground state.", "r²SCAN+U can choose the wrong magnetic order, or give one to a crystal that really has none.", "With a U, an order of the d orbitals can distort a crystal far more than it really does."], "caution": "Some of these results are doubtful; see the notes after them.", "structure": {"cell": {"a": 9.8, "b": 5.604, "c": 6.901, "beta": 90.45}, "sites": [["Sr", "2a", 0, 0, 0], ["Sr", "4i", 0.3328, 0, 0.6644], ["Cr", "2c", 0, 0, 0.5], ["Sn", "4i", 0.3351, 0, 0.1737], ["O", "2b", 0, 0.5, 0], ["O", "4e", 0.25, 0.25, 0], ["O", "4i", 0.174, 0, 0.3551], ["O", "8j", 0.0699, 0.2394, 0.6663]], "relaxed_in": "r²SCAN+U (U = 1 eV on Cr)", "starting_structure": "a calculated one from the Alexandria database"}, "values": {"refractive_index_at_long_wavelengths": 2.03, "electronic_permittivity": 4.11, "refractive_index_at_589_nm": 2.1, "refractive_index_at_589_nm_by_polarisation": {"at 31° from a": 1.99, "at 32° from c": 2.13, "along b": 2.16}, "birefringence_at_long_wavelengths": 0.115, "birefringence_at_589_nm": 0.168, "abbe_number": null, "onset_of_direct_absorption_at_1_per_μm_eV": 2.93, "onset_above_band_gap_eV": 0.55, "onset_of_direct_absorption_at_10_per_μm_eV": 3.73, "direct_absorption_at_589_nm_per_μm": 0, "efficiency_of_an_ideal_solar_cell_0.5_μm_thick_by_direct_absorption_percent": 5.5}, "ground_state": {"method": "r²SCAN+U", "program": "dft", "energy_above_hull_meV_per_atom": 53, "magnetic_order": "antiferromagnetic"}, "notes_on_the_results": {"notes": ["Every transition is moved up by 1.55 eV, which makes the least direct gap 2.41 eV, as in HSE06. The band gap in HSE06 is 2.38 eV, and without phonons nothing is absorbed between the two.", "The transition across r²SCAN+U's least direct gap is forbidden or nearly so: its Kane energy 2|p|²/m is under 0.01 eV. No transition at that point up to 3.0 eV higher has a mean Kane energy of 1 eV.", "Direct absorption that is under 1 per μm, but can still matter in a thick piece, begins at the least direct gap of 2.41 eV.", "Some polarisation reaches 1 per μm at 2.88 eV, and at 4.55 eV all of them do, a spread of 1.67 eV. The first polarisation lies at 29° from c and the last at 31° from a, 87° apart.", "Up to 9 eV, the mean ε₂, smoothed, has peaks of 1.4 at 3.9 eV, 3.7 at 6.1 eV and 3.4 at 6.9 eV.", "The mean index rises by 0.0718 from 656 to 486 nm, for an Abbe number of 15.3, which doesn't count, since the crystal absorbs at or near those wavelengths.", "Sunlight (AM1.5G) offers 7.8 mA/cm² above the band gap of 2.38 eV, of which a film 500 nm thick on a mirror, with no reflection at its front, absorbs 2.9. With only the radiative loss of a perfect absorber with that gap, a film's efficiency would be 5.5%. That is as uncertain as the absorption near the edge.", "The shift exceeds the gap that it corrects, so the strength of the absorption near the edge is uncertain. Where that absorption is strong, the index is uncertain too, even at long wavelengths. In a magnet one shift for all transitions is crude, and those within an ion's own shell, which colour many such crystals, are missing.", "The remaining notes are on the crystal's structure and ground state.", "The crystal's relaxation began in space group P-3m1 with 15 atoms in the primitive cell, and didn't keep that symmetry.", "In our tests on oxides of tetravalent or pentavalent Cr, so narrow a gap in r²SCAN with a U was typically a quarter of HSE06's. So it may be several times too narrow, though the only one that we could set against measurement was too wide."]}, "run_times": {"this_property": ["HSE06 single point with band energies (30 atoms, 18 k-points, bands at 6 k-points, spin-polarised): 90 s on 16 vCPUs (Intel Xeon).", "r²SCAN+U single point with independent-particle optics (30 atoms, 120 k-points, 124 empty bands, spin-polarised): 75 min on 16 vCPUs (Intel Xeon).", "r²SCAN+U single point with independent-particle optics (30 atoms, 120 k-points, 1 k-point for the optics, 78 empty bands, spin-polarised): 6.3 min on 4 vCPUs (Intel Xeon Platinum 8488C).", "Together these used 21 vCPU-hours."]}}